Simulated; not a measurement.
{"formula": "Pd2Pt8Al", "space_group": "Immm", "property": "optical response and colour of a metal", "method": {"name": "r²SCAN", "program": "dft", "known_error": "In our tests on 21 metals, its reflectance near 633 nm missed the measured one by 4 percentage points in the median, but by 19 to 28 in copper, TiN and AuAl₂, and in an earlier test by 38 in VN."}, "notes": ["The spectrum is that of independent particles, without local fields or spin–orbit coupling. The free electrons' damping isn't calculated, but taken as 0.1 eV. The transitions between bands are smeared by 0.1 eV, and their lifetimes, which would smooth peaks and dips, are left out.", "A reflectance is a flat surface's at normal incidence, and the colour is that of its mirror reflection in daylight. They and ε are means over polarisations. The film is free-standing and has that mean ε, and the sunlight is AM1.5G. The sphere is far smaller than the wavelength, and a value for a range is a mean over photon energy.", "The lowest plasmon is taken as the first energy at which ε₁ rises through zero with an ε₂ under 2, or under 5 if that zero is sharp. The strongest peak of energy loss can lie far higher. Over 8 eV ε₁ often grazes zero, so the plasmon can be many eV wide, and another zero could have counted. Its energy hasn't been tested against measurement."], "values": {"unscreened_plasma_energy_of_free_electrons_eV": 4.18, "least_unscreened_plasma_energy_over_polarisations_eV": 3.53, "polarisation_of_plasmon_and_onset": "along a", "lowest_plasmon_eV": 22.68, "interband_onset_eV": null, "reflectance_percent": {"450 nm": 65, "550 nm": 71, "633 nm": 73, "650 nm": 74}, "permittivity_at_633_nm": {"ε1": -19, "ε2": 25}, "interband_ε2": {"0.5 eV": 162, "0.75 eV": 98, "1 eV": 70, "1.25 eV": 52, "1.5 eV": 39, "2 eV": 24, "3 eV": 12, "5 eV": 4.7}, "plasmonic_quality_−ε1/ε2_at_633_nm": 0.75, "colour_CIELAB": {"L*": 88, "a*": 0, "b*": 5, "C*": 5}, "sunlight_absorbed_by_an_opaque_piece_percent": 26, "daylight_through_a_10_nm_film_percent": 18, "width_of_hyperbolic_range_eV": 0.0, "absorption_of_a_small_sphere_in_water_um2_per_um3": {"400 to 700 nm": 13, "700 to 1350 nm": 2.5}, "mean_interband_ε2_from_800_to_2500_nm": 77}, "structure": {"cell": {"a": 3.838, "b": 7.76, "c": 11.649}, "sites": [["Pd", "4i", 0, 0, 0.1546], ["Pt", "4g", 0, 0.2512, 0], ["Pt", "4j", 0.5, 0, 0.3368], ["Pt", "8l", 0, 0.2492, 0.3349], ["Al", "2c", 0.5, 0.5, 0]], "relaxed_in": "r²SCAN", "starting_structure": "a calculated one from the Alexandria database"}, "ground_state": {"method": "r²SCAN", "program": "dft", "energy_above_hull_meV_per_atom": 81, "magnetic_order": "none"}, "notes_on_the_results": {"notes": ["The free electrons' plasma energy is 4.18 eV (4.6 along a, 4.3 along b and 3.5 along c). The plasmon is given for light polarised along a, where the crystal conducts best. That polarisation's ε₁ first rises through zero at 7.12 eV, but with an ε₂ of 3.9 that is too damped to count as a plasmon. With such a loss a zero counts only if its width is under a fifth of its energy, and this one's width is more than that energy. The lowest zero that is sharp, or has little loss, is the plasmon at 22.68 eV.", "For light polarised along a, the ε₂ of the transitions between bands is already over 1 at 0.3 eV, the lowest energy that is looked at, so no onset is given. A clear window, in which it stays under 1 just above the plasmon, is looked for only where the plasmon lies under 5 eV.", "At 633 nm, depending on the polarisation, it reflects 75% along a, 71% along b and 74% along c, a contrast of 4 points.", "The absorption of a small sphere of it in water has no strong, clear peak between 0.5 and 5 eV, but rises to 112 μm² per μm³ by 5 eV. The sphere's plasmon needs ε₁ near −3.5 and a small ε₂.", "From 6.53 eV to 7.59 eV, ε₁ is negative for one polarisation and positive for another. But to count as hyperbolic it has to be larger in size than ε₂ in both, and no such range is 0.05 eV wide. Within that stretch it comes nearest at 6.80 eV, where ε is −0.36 + 4.1i along a, 0.42 + 3.5i along b and −0.06 + 4.0i along c."]}, "run_times": {"this_property": ["r²SCAN single point with independent-particle optics (11 atoms, 400 k-points, 100-point k-mesh for the optics, 196 bands, k·p interpolation between the k-points): 5.2 min on 4 vCPUs (Intel Xeon)."]}}